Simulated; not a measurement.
{"material": "amorphous SrTiO₃", "defect": "N in place of O", "method": "These results are calculated by density functional theory, in the hybrid HSE06 unless a key names another functional. The film is modelled by 6 periodic cells, with no surface, which were chosen from 8 for a low energy and a wide gap. First the learned potential PET-MAD-S 1.6 quenched them from the melt at about 60 K/ps, with springs to keep hot anions from pairing. r²SCAN then aged each by keeping whichever of over 100 local disturbances lowered it, and r²SCAN+rVV10 relaxed it to zero stress. Plain r²SCAN then relaxed its atoms once more. Each site is a random O atom of a cell. The film only relaxes about the defect, and isn't melted or annealed with it, so an impurity that was there during growth may be bonded otherwise. Our plane-wave PAW DFT code relaxed each charge at fixed volume and spin, first in r²SCAN (500 eV) from distorted starts and from the neighbouring charges' structures, and then in HSE06 (450 eV) from the best of those, at Γ. Spin–orbit coupling and zero-point motion are left out. Charged cells have Kumagai and Oba's correction, and vertical levels that of Gake et al., both in our own code, with the film's dielectric constants from perturbation theory in r²SCAN, at Γ in one to three of its cells.", "known_error": "In our tests, mostly on vacancies, H and main-group guests in oxides and nitrides, a site's thermodynamic level in HSE06 moved by 0.05 eV in VASP at the same structures (root mean square), by 0.2 in a cell four times as large, and by 0.2 with 60% more starts, which moved a mean of six sites by 0.1. Most hardly moved, and a few by 1 eV or more. Those starts moved HSE06's vertical levels by 0.4 eV, and formation energies in both HSE06 and r²SCAN by 0.2, apart from two sites in Si₃N₄. Where we compared them, HSE06's gaps of such cells lay from about 1.5 eV under measured ones (SiO₂ and AlN) to about 1 over (Nb₂O₅), so whether a level near an edge is in a real film's gap isn't settled.", "check_against_measurements": "In HSE06, eleven vertical levels in amorphous oxides were 0.9 eV from measured absorption, photoemission and detrapping energies (root mean square), which misses our bar of 0.6, though an absorption also has the attraction that these leave out. The error in a change was 1.2 eV, against 2.1 for predicting none. HSE06's thermodynamic levels in two silicate glasses failed against redox potentials in melts: under 80% of pairs were in order, and changes were worse than predicting none. A melt compensates each charge and these cells don't, and the errors follow the defect's charge, by about 1 eV for each unit.", "definitions": "A level is the Fermi level at which two relaxed charges are equal in energy, whatever barrier lies between them. A vertical level keeps the atoms of its first charge, and has no attraction between electron and hole. Each method's edges are its own highest filled and lowest empty levels of the same cell with nothing added. They can be tail states, and they and the film's own traps can lie on the miscoordinated atoms that a fast quench leaves. U is the level at which a charge gains an electron less that at which it loses one. It is given only at sites where every carrier is on or beside the defect, so its mean needn't be the difference of the mean levels. A carrier counts as spread if under about half of it lies in a sphere of 15 atoms' volume. So small a cell can't hold a shallow, hydrogen-like state. A state with no unpaired electron is spin-restricted. Each method has its own state of each charge, which is the lowest that it found, except that one with a spread carrier has to be 0.7 eV lower to count, and one with a carrier trapped elsewhere 0.5 eV. Charges that weren't tried can be lower, as the film itself can trap further carriers. A bond is any contact within 0.45 Å of the covalent radii's sum that no third atom bridges at over 80°. Formation energies have the Fermi level at the method's own valence edge, and exchange atoms with N₂ molecules and O₂ molecules. They leave out what the glass itself gained, where undoing the defect shows a gain. An atom's spin or share is that in its Voronoi cell.", "charges_tried": ["+1", "0", "−1"], "site": "5 of 6", "place_angstrom": [6.82, 9.38, 10.59], "bonds_of_the_O_that_was_there_in_r2scan": "Ti at 1.78, Sr at 2.56, Sr at 2.66, Sr at 2.71 Å", "the_host_cells_atoms_by_number_of_bonds_in_r2scan": {"O": {"3": 14, "4": 40, "5": 9}, "Sr": {"4": 1, "6": 6, "7": 7, "8": 6, "9": 1}, "Ti": {"4": 6, "5": 13, "6": 2}}, "structure_before_relaxing_made_from_the_r2scan_host": {"lattice_angstrom": [[11.443, -0.013, 0.258], [-0.013, 11.755, 0.072], [0.257, 0.072, 11.609]], "positions_angstrom": {"O1": [4.34, 10.7, 6.06], "O2": [10.45, 4.38, 7.24], "O3": [7.35, 6.31, 5.52], "O4": [7.65, 3.07, 11.07], "O5": [8.43, 11.63, 3.08], "O6": [7.94, 4.73, 8.48], "O7": [0.7, 8.06, 2.17], "O8": [5.87, 0.9, 9.44], "O9": [1.6, 5.86, 6.23], "O10": [5.64, 9.7, 1.68], "O11": [1.73, 10.76, 7.33], "O12": [8.86, 8.79, 3.14], "O13": [4.1, 3.38, 1.82], "O14": [6.1, 6.74, 1.42], "O15": [4.25, 10.27, 8.9], "O16": [2.01, 8.02, 4.52], "O17": [1.62, 9.99, 0.01], "O18": [11.07, 3.3, 2.22], "O19": [4.12, 8.38, 11.64], "O20": [3.61, 1.68, 7.8], "O21": [8.29, 1.1, 8.62], "O22": [6.29, 0.63, 0.4], "O23": [1.92, 2.21, 3.44], "O24": [10.92, 5.05, 10.88], "O25": [8.32, 4.06, 1.99], "O26": [9.1, 7.48, 9.55], "O27": [6.93, 8.7, 7.88], "O28": [6.78, 1.25, 5.83], "O29": [1.42, 7.29, 11.26], "O30": [10.83, 2.08, 9.35], "O31": [1.5, 4.2, 8.92], "O32": [3.28, 1.31, 10.6], "O33": [2.77, 9.96, 2.52], "O34": [6.41, 3.87, 4.33], "O35": [11.38, 11.18, 10.35], "O36": [10.83, 11.77, 7.63], "O37": [3.12, 6.99, 1.96], "O38": [9.72, 2.62, 4.62], "O39": [10.05, 9.52, 0.48], "O40": [3.29, 8.16, 7.22], "O41": [9.75, 6.94, 1.4], "O42": [9.05, 0.6, 10.99], "O43": [9.16, 10.25, 9.05], "O44": [3.76, 3.14, 5.32], "O45": [4.75, 3.79, 9.49], "O46": [4.45, 5.95, 5.08], "O47": [1.23, 6.91, 8.7], "O48": [-0.01, 8.61, 6.85], "O49": [5.95, 3.65, 6.85], "O50": [1.03, 10.86, 4.77], "O51": [1.07, 2.55, 6.78], "O52": [9.89, 10.51, 5.44], "O53": [0.07, 0.87, 0.72], "O54": [2.14, 4.75, 11.5], "O55": [11.34, 10.33, 2.57], "O56": [6.95, 10.01, 5.02], "O57": [4.85, 1.55, 3.76], "O58": [4.7, 8.03, 3.62], "O59": [6.16, 5.99, 10.2], "O60": [2.41, 4.99, 3.53], "O61": [5.42, 6.05, 7.55], "O62": [10.15, 5.37, 3.9], "Sr63": [5.04, 10.84, 3.7], "Sr64": [5.62, 8.16, 5.9], "Sr65": [10.92, 0.76, 3.5], "Sr66": [7.92, 6.43, 3.09], "Sr67": [4.25, 5.22, 0.27], "Sr68": [1.53, 0.77, 8.87], "Sr69": [3.31, 4.34, 7.3], "Sr70": [9.17, 6.46, 7.28], "Sr71": [0.46, 4.13, 4.95], "Sr72": [6.42, 2.5, 1.97], "Sr73": [8.48, 2.77, 6.85], "Sr74": [2.6, 0.95, 5.59], "Sr75": [4.97, 7.93, 9.34], "Sr76": [6.53, 11.28, 7.51], "Sr77": [7.78, 10.48, 0.9], "Sr78": [8.44, 5.74, 11.17], "Sr79": [11.22, 8.72, 9.87], "Sr80": [4.69, 10.92, 11.26], "Sr81": [1.95, 2.4, 0.84], "Sr82": [0.48, 5.67, 1.74], "Sr83": [10.16, 2.73, 11.69], "Ti84": [7.4, 1.41, 10.54], "Ti85": [1.54, 7.42, 6.98], "Ti86": [4.41, 1.97, 9.35], "Ti87": [3.33, 3.31, 3.5], "Ti88": [9.64, 3.79, 3.23], "Ti89": [9.81, 0.26, 9.21], "Ti90": [7.98, 8.91, 9.33], "Ti91": [11.54, 3.4, 8.27], "Ti92": [1.34, 9.54, 3.39], "Ti93": [11.37, 10.42, 6.56], "Ti94": [3.36, 10.01, 7.39], "Ti95": [6.2, 4.89, 8.77], "Ti96": [5.63, 2.43, 5.22], "Ti97": [8.51, 10.29, 4.24], "Ti98": [2.12, 8.31, 0.69], "Ti99": [4.94, 8.05, 1.75], "Ti100": [3.2, 6.8, 3.87], "Ti101": [0.03, 10.91, 0.3], "Ti102": [1.11, 5.52, 10.19], "Ti103": [10.31, 8.51, 1.99], "Ti104": [5.98, 5.17, 5.72], "N105": [6.82, 9.38, 10.59]}}, "gap_in_hse06_ev": 4.97, "gap_in_r2scan_ev": 3.64, "levels": [{"charges": "+1/0", "above_valence_edge_in_hse06_ev": 3.25, "below_conduction_edge_in_hse06_ev": 1.71, "above_valence_edge_in_r2scan_ev": 2.37}, {"charges": "0/−1", "above_valence_edge_in_hse06_ev": 2.63, "below_conduction_edge_in_hse06_ev": 2.34, "above_valence_edge_in_r2scan_ev": 1.95}, {"charges": "+1/−1", "above_valence_edge_in_hse06_ev": 2.94, "below_conduction_edge_in_hse06_ev": 2.03, "above_valence_edge_in_r2scan_ev": 2.16}], "vertical_levels": [{"from_charge": "0", "to_charge": "+1", "above_valence_edge_in_hse06_ev": 0.43, "below_conduction_edge_in_hse06_ev": 4.54}, {"from_charge": "0", "to_charge": "−1", "above_valence_edge_in_hse06_ev": 3.72, "below_conduction_edge_in_hse06_ev": 1.24}, {"from_charge": "−1", "to_charge": "0", "above_valence_edge_in_hse06_ev": 1.49, "below_conduction_edge_in_hse06_ev": 3.47}], "u_by_charge_in_hse06_ev": {"0": -0.62}, "states_in_hse06": [{"charge": "+1", "unpaired_electrons": 0, "carriers": "on or beside the defect", "lowest_of_the_charges_tried_at_fermi_levels": "below 2.94 eV", "formation_energy_in_hse06_ev": 2.26, "formation_energy_in_r2scan_ev": 3.06, "correction_included_in_hse06_ev": 0.07, "bonds_of_the_added_N": "O at 1.48, Ti at 1.95, Ti at 2.02, Sr at 2.66, Sr at 2.88 Å", "new_bonds_between_anions": ["O10–N105 at 1.48 Å"], "other_minima": [{"uncorrected_energy_over_this_in_hse06_ev": 0.2, "unpaired_electrons": 0}], "unpaired_electrons_tried_in_either_method": [0, 2], "starts": {"HSE06": 2, "r²SCAN": 14}, "largest_force_ev_per_angstrom": 0.036, "relaxed_positions_of_atoms_that_moved_over_0.15_angstrom": {"O5": [8.32, 11.47, 3.16], "O7": [1.04, 8.09, 2.17], "O10": [6.34, 9.82, -1.0], "O11": [1.78, 10.91, 7.21], "O12": [9.21, 8.71, 3.43], "O14": [6.29, 6.37, 1.25], "O15": [4.16, 10.41, 8.84], "O16": [2.44, 8.2, 4.39], "O17": [1.76, 9.99, 0.11], "O19": [4.27, 8.6, 11.54], "O23": [1.95, 2.36, 3.56], "O27": [6.82, 8.71, 8.03], "O29": [1.7, 7.24, 11.23], "O32": [3.21, 1.43, 10.51], "O33": [3.06, 10.44, 2.72], "O36": [10.8, 11.6, 7.8], "O37": [3.6, 7.16, 1.89], "O39": [10.16, 9.6, 0.67], "O41": [9.98, 7.09, 1.48], "O43": [9.11, 10.18, 9.4], "O44": [4.0, 3.71, 5.22], "O45": [4.71, 3.79, 9.34], "O46": [4.77, 6.37, 4.47], "O49": [6.08, 3.69, 6.78], "O52": [9.99, 10.72, 5.44], "O55": [11.58, 10.34, 2.62], "O56": [7.1, 9.93, 5.22], "O57": [4.67, 1.7, 3.89], "O58": [6.04, 9.16, 2.26], "O59": [5.93, 5.99, 9.98], "O60": [2.36, 5.11, 3.41], "O61": [5.25, 5.99, 7.25], "Sr63": [5.45, 11.08, 3.74], "Sr66": [8.07, 6.5, 3.03], "Sr67": [4.21, 5.11, 0.14], "Sr72": [6.42, 2.65, 1.94], "Sr75": [4.82, 8.0, 9.3], "Sr78": [8.26, 5.71, 10.99], "Sr79": [11.11, 8.68, 10.02], "Sr80": [4.49, 11.1, 11.26], "Ti90": [7.89, 8.81, 9.47], "Ti92": [1.68, 9.72, 3.41], "Ti95": [6.1, 4.91, 8.55], "Ti97": [8.61, 10.22, 4.37], "Ti98": [2.3, 8.29, 0.66], "Ti99": [5.51, 7.97, 1.09], "Ti100": [3.2, 6.74, 3.63], "Ti103": [10.56, 8.6, 2.17], "Ti104": [5.92, 5.21, 5.53], "N105": [6.95, 8.56, 11.15]}}, {"charge": "0", "unpaired_electrons": 1, "carriers": "on or beside the defect", "formation_energy_in_hse06_ev": 5.51, "formation_energy_in_r2scan_ev": 5.43, "bonds_of_the_added_N": "Ti at 1.86, Sr at 2.65, Sr at 2.66, Sr at 2.66 Å", "atoms_with_most_spin": [{"atom": "N105", "spin": 0.88}], "unpaired_electrons_tried_in_either_method": [1], "starts": {"HSE06": 1, "r²SCAN": 13}, "largest_force_ev_per_angstrom": 0.033}, {"charge": "−1", "unpaired_electrons": 0, "lowest_of_the_charges_tried_at_fermi_levels": "above 2.94 eV", "formation_energy_in_hse06_ev": 8.14, "formation_energy_in_r2scan_ev": 7.38, "correction_included_in_hse06_ev": 0.12, "bonds_of_the_added_N": "Ti at 1.75, Sr at 2.53, Sr at 2.58, Sr at 2.62 Å", "unpaired_electrons_tried_in_either_method": [0, 2], "starts": {"HSE06": 1, "r²SCAN": 8}, "largest_force_ev_per_angstrom": 0.036, "relaxed_positions_of_atoms_that_moved_over_0.15_angstrom": {"O43": [9.33, 10.25, 8.97], "N105": [6.86, 9.51, 10.47]}}]}